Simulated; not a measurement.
{"formula": "CsGeCl3", "space_group": "R3m", "property": "surface energy and band edges", "of": {"face": "(1 0 -1 1)", "terminations": ["Cs, with Cl at 0.22 Å beneath it as cut", "2 Cl, with Ge at 0.09 Å beneath it as cut"]}, "method": {"name": "r²SCAN+rVV10 on a slab", "program": "dft"}, "notes": ["The slab's two sides differ, so its energy and stress are their means, and any pair of numbers is in the order of the terminations.", "The slab is bare and stoichiometric. A learned potential (PET-OMat) chose its cut.", "The remaining notes are on the crystal's structure and ground state.", "The gap of a halide in r²SCAN+rVV10 is typically 25 to 35% too narrow, by our tests."], "caution": "Some of these results are doubtful; see the notes after them.", "structure": {"cell": {"a": 7.573, "c": 9.294}, "sites": [["Cs", "3a", 0, 0, 0], ["Ge", "3a", 0, 0, 0.4859], ["Cl", "9b", 0.1534, 0.8466, 0.3485]], "relaxed_in": "r²SCAN+rVV10", "starting_structure": "a calculated one from the Materials Project", "slab": {"atoms": 20, "thickness_A": 21.4, "surface_cell": {"a": 5.36, "b": 5.36, "gamma": 90.1}}}, "values": {"mean_surface_energy_J_per_m2": null, "ionisation_energy_eV": null, "electron_affinity_eV": null}, "ground_state": {"method": "r²SCAN+rVV10", "program": "dft", "energy_above_hull_meV_per_atom": 0, "magnetic_order": "none"}, "notes_on_the_results": {"notes": ["Those differ slightly, which adds to the error of any difference between the runs, and can by itself fail a check.", "As cut, the slab seems to have an electric field inside, from a polar cut or from charge that passes between its sides, and it wasn't relaxed. Another termination of this face needn't have one. Such a field tilts a slab's levels, and makes its energy depend on its thickness. So its figures are unreliable, and none is given as a value.", "The cut breaks 13.9 Cs–Cl (3.78 to 3.79 Å) bonds per nm², besides 3.5 Ge–Cl (2.98 Å) contacts, for the two new faces together."], "on_the_method": {"known_error": "None applies, since it gives no value."}}, "run_times": {"this_property": ["The learned potential PET-OMat, first guess at the structure, which DFT may not use (5 atoms): 9 s on 4 vCPUs (Intel Xeon).", "The learned potential PET-OMat, screening and relaxations of candidate slabs, 5 runs (at most 128 atoms): from 49 s (1 face) to 3.5 min (12 faces) on 16 vCPUs (AMD EPYC), summing to 8.5 min.", "r²SCAN+rVV10 relaxation in a fixed cell, 4 runs (cell with vacuum): from 27 s (20 atoms, 9 k-points, 6 steps) to 58 s (45 atoms, 6 k-points, 6 steps) on 16 vCPUs, summing to 2.8 min.", "r²SCAN+rVV10 single point, 9 runs: from 7 s (5 atoms, 80 k-points) to 68 s (5 atoms, 1,344 k-points) on 4 vCPUs (Intel Xeon), summing to 4.2 min.", "r²SCAN+rVV10 single point, 10 runs: from 10 s (20 atoms, 16 k-points, cell with vacuum) to 41 s (45 atoms, 9 k-points, cell with vacuum) on 16 vCPUs (Intel Xeon), summing to 4.3 min.", "r²SCAN+rVV10 single point with band energies, 2 runs (cell with vacuum): 75 s (30 atoms, 12 k-points, bands at 29 k-points) and 82 s (45 atoms, 9 k-points, bands at 14 k-points) on 16 vCPUs (Intel Xeon).", "r²SCAN+rVV10 single point with band energies (5 atoms, 54 k-points, bands at 1 k-point): 7 s on 4 vCPUs (Intel Xeon).", "HSE06 single point, 3 runs: from 5 s (5 atoms, 54 k-points) to 47 s (30 atoms, 4 k-points, cell with vacuum) on 16 vCPUs (Intel Xeon), summing to 80 s.", "r²SCAN+rVV10 single point, 2 runs (20 atoms, cell with vacuum): 59 s (16 k-points) and 2.3 min (121 k-points) on 16 vCPUs (Intel Xeon).", "Together these used 6.4 vCPU-hours.", "These runs were for 7 cuts of its faces together."]}}